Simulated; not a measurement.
{"formula": "Y2ScIrGa3Ge2", "space_group": "Amm2", "property": "Mössbauer parameters", "of": {"nucleus": "193Ir"}, "method": {"name": "r²SCAN", "program": "dft", "known_error": "These runs use's own PAW data, which differ from the ground state's."}, "notes": ["Spin–orbit coupling is left out, which can move the gradients at and beside Ir. In our tests it moved some heavy elements' by next to nothing, and Bi's in Bi₂Se₃ by over half.", "Where the asymmetry is near 1, the signs and Vzz's axis say little."], "structure": {"cell": {"a": 4.154, "b": 11.795, "c": 6.929}, "sites": [["Y", "4d", 0, 0.2061, 0], ["Sc", "2a", 0, 0, 0.3861], ["Ir", "2a", 0, 0, 0.7776], ["Ga", "2b", 0.5, 0, 0.0209], ["Ga", "4e", 0.5, 0.1168, 0.6716], ["Ge", "4e", 0.5, 0.1599, 0.292]], "relaxed_in": "r²SCAN", "starting_structure": "a calculated one from the Open Quantum Materials Database"}, "values": {"sites": {"Ir": {"isomer_shift_mm_per_s": 0.42, "quadrupole_splitting_mm_per_s": -0.87, "Vzz_1e21_V_per_m2": -5.08, "asymmetry": 0.84, "Vzz_axis": "along b"}}}, "ground_state": {"method": "r²SCAN", "program": "dft", "energy_above_hull_meV_per_atom": 3, "magnetic_order": "none"}, "notes_on_the_results": {"notes": ["The parameters are for atoms at rest. Velocities are for the γ ray of 73 keV. The splitting has the sign of eQVzz, for the ground level's tabulated quadrupole moment Q of +751 mb (Stone, IAEA, INDC(NDS)-0833, 2021).", "By Löwdin's projections in the DFT code, Ir's d orbitals hold 8.05 electrons, and dxy + dx²−y² − (dxz + dyz)/2 − dz² is −0.09, with z along the axis of Vzz. These counts move charge from anions to cations, so they compare only between sites with like neighbours, and to about 0.03 electron. A positive imbalance makes Vzz more positive, but uneven p orbitals, which aren't counted, often outweigh it.", "The isomer shift is against Ir metal, from the density at the nucleus by a straight line that is fitted to the measured shifts of 7 sites. So few sites make the known error itself unsure, and five of them are complex ions, which we calculated in salts of our own choice."]}, "run_times": {"this_property": ["r²SCAN single point with electric field gradients (9 atoms, 2,304 k-points): 5.1 min on 4 vCPUs (Intel Xeon).", "r²SCAN single point with electric field gradients on a coarser k-mesh as a check (9 atoms, 1,080 k-points): 80 s on 4 vCPUs (Intel Xeon).", "r²SCAN single point (9 atoms, 480 k-points): 54 s on 4 vCPUs (AMD EPYC).", "Together these used 29 vCPU-minutes."]}}